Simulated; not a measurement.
{"formula": "Li3NbO4", "space_group": "I-43m", "property": "point defect", "of": {"defect": "W on Nb's site"}, "method": {"name": "DD-RSH-CAM supercell at one k-point, with the atoms relaxed from where r²SCAN left them after a search in PBEsol, and corrected for its size, with r²SCAN's changes of energy in a larger supercell of 256 atoms", "program": "VASP 6.6.1, with our DFT code for the band gap and the permittivities, and pydefect 0.10.1 for the correction", "known_error": "Seventeen donors' levels were 0.19 eV from measured ones on average, but the six deeper than 0.1 eV were 0.4 off and the worst 1.7; those tests had no larger supercell and no relaxation in the hybrid."}, "notes": ["Where W has a partly filled d or f shell, its levels are less sure, since its starting structures and spins come from semilocal functionals, and a hybrid too can misplace such a shell.", "Each charge's spin was chosen at a k-point that splits degenerate levels, and in PBEsol unless another came close there, so a higher one may be the true one. Only the nearest neighbours are listed, so longer bonds may be left out.", "Spin–orbit coupling is left out, though it is strong in the 5d shell of W, so any level or spin that involves that shell is less sure.", "The remaining notes are on the crystal's structure and ground state.", "In a wide-gap oxide of Ti, V, Nb, Ta, Mo or W, the gap in r²SCAN is typically 0 to 15% below the measured edge of absorption, by our tests."], "caution": "Some of these results are doubtful; see the notes after them.", "structure": {"cell": {"a": 8.397}, "sites": [["Li", "24g", 0.1211, 0.1211, 0.3937], ["Nb", "8c", 0.3594, 0.3594, 0.3594], ["O", "8c", 0.1134, 0.1134, 0.1134], ["O", "24g", 0.123, 0.123, 0.6372]], "relaxed_in": "r²SCAN", "starting_structure": "a measured one from the Crystallography Open Database"}, "values": {"host_band_gap_eV": 7.37, "stable_charges": [1, 0, -1], "transition_levels": [{"charges": "+1/0", "above_valence_band_eV": 5.08, "below_conduction_band_eV": 2.29}, {"charges": "0/-1", "above_valence_band_eV": 6.04, "below_conduction_band_eV": 1.33}], "capture_of_a_carrier": {"charge_before": 0, "captures": "hole", "zero_phonon_line_eV": 5.08, "relaxation_energy_eV": 1.32, "mean_phonon_energy_meV": 87, "huang_rhys_factor": 15.3, "classical_barrier_to_nonradiative_capture_eV": 2.66, "emission_peak_if_radiative_eV": 3.76, "emission_width_at_300_K_eV": 0.83}}, "ground_state": {"method": "r²SCAN", "program": "our DFT code", "energy_above_hull_meV_per_atom": 0, "magnetic_order": "none"}, "notes_on_the_results": {"notes": ["Charges from +1 to −1 were calculated, in a supercell of 128 atoms whose images lie 11.9 Å apart. There, at one mean-value k-point, away from Γ, VASP relaxed 13 defect structures with PBEsol, and then, with r²SCAN, the best at each charge that the defect held. A relaxation stops, often at its first step in the second functional, once it is predicted to gain under 4 meV more in the first or 8 meV in the second, and that gain is counted. One that runs out of steps may have up to 50 meV left. The size correction (after Kumagai and Oba) uses a static permittivity of 17.3.", "VASP then relaxed the perfect cell and three of the defect's structures in DD-RSH-CAM, on the same lattice. The perfect cell's atoms moved by up to 0.04 Å, which gained 0.83 eV, and the defect's structures were given the same moves beforehand. The valence-band top is the perfect cell's highest level, moved by r²SCAN's step from its k-point to the true top. The gap of 7.37 eV is DD-RSH-CAM's by our DFT code on r²SCAN's structure, plus the 0.30 eV by which relaxing widened it at the cell's k-point. DD-RSH-CAM's share of exact exchange falls from 100% at short range to 27% at long range, which is the inverse of the crystal's electronic permittivity, and is half way between at 0.3 Å. Where a band edge is made of d levels whose shell isn't full, DD-RSH-CAM's gap can be far too wide: by 1 to 3 eV in the monoxides from MnO to NiO (Liu et al., 2020, J. Phys.: Condens. Matter 32, 015502). In our tests it is 0.7 eV too wide in TiO₂, whose shell is empty, and in LiCoO₂, whose cobalt has no moment, it is 6.5 eV where HSE06 gives 4.2.", "With r²SCAN, VASP also relaxed the states that are stable or nearly so in a larger supercell, of 256 atoms whose images lie 14.5 Å apart, and corrected them likewise. That changed their energies by 0.00 eV at +1, −0.01 eV at 0 and +0.02 eV at −1. DD-RSH-CAM wasn't run in that cell, and its energies at those charges are given the same changes.", "As the Fermi level rises through the gap, the defect's charge goes from +1 to 0, then −1. (+1/0) lies 5.08 eV above the valence-band top and 2.29 eV below the conduction-band bottom. (0/−1) lies 6.04 eV above the valence-band top and 1.33 eV below the conduction-band bottom.", "Counting from the valence-band top, the study from r²SCAN's energies, in HSE06's gap of 5.5 eV, has (+1/0) at 4.47 eV; (0/−1) at 4.82 eV. That puts (+1/0) 1.04 eV and (0/−1) 0.70 eV below HSE06's conduction-band bottom.", "At a charge of +1, it has 6 O at 1.81 to 2.05 Å, where Nb had 6 O at 1.86 to 2.13 Å. At a charge of 0, with one unpaired electron and 80% of the atoms' spin on one W, it has 6 O at 1.81 to 2.10 Å, where Nb had 6 O at 1.86 to 2.13 Å. At a charge of −1, it has 6 O at 1.82 to 2.10 Å, where Nb had 6 O at 1.86 to 2.13 Å, and lies 0.3 Å off the site.", "The defect's own relaxation in DD-RSH-CAM gained 0.04 eV at +1, 0.09 eV at 0 and 0.06 eV at −1.", "At a charge of 0 the defect can capture a hole from the valence-band top, which frees 5.08 eV. The atoms then move, by 1.5 amu^½ Å in mass-weighted distance, and give 1.32 eV to phonons, so the emission peaks at 3.76 eV. Of that relaxation, 0.43 eV is the correction for the cell's size, mostly for the ions' polarisation beyond it. The motion and its forces are only those within the cell. By the forces that set off that motion, the phonons' mean energy is 87 meV, and so the Huang–Rhys factor is 15. That makes the band 0.80 eV wide at half its height in the cold, and 0.83 eV at 300 K. The two states' parabolas cross 2.7 eV up, which is the classical barrier to capture without light. Any error in DD-RSH-CAM's gap passes into these energies. Stiff modes rule the phonons' mean energy, so the Huang–Rhys factor is a lower bound. This isn't the light of a transition within W's own d or f shells, which wasn't calculated. This hybrid's light wasn't checked against measurement.", "In the study in r²SCAN, the last electron at a charge of −1 is bound hardly more deeply, if at all, than one that traps itself in the perfect crystal, which gains 0.64 eV with its self-interaction avoided. So it may belong or pass to the host, and that charge may not be stable."]}, "run_times": {"this_property": ["Our DFT code, r²SCAN DFPT permittivity and Born charges with their ground state (32 atoms, 32 k-points, further k-points of its own for the field's response): 14 s on 16 vCPUs (AMD EPYC).", "Our DFT code, RPA@r²SCAN dielectric matrix at one q-point with its ground state (32 atoms, 2 k-points, 1,235 empty bands, 150 eV screening cutoff): 16 s on 16 vCPUs (AMD EPYC).", "Our DFT code, DD-RSH-CAM single point (32 atoms, 3×3×3 k-mesh): 17 s on 16 vCPUs (AMD EPYC 9R45).", "Our DFT code, DD-RSH-CAM's screened stand-in single point with band energies (32 atoms, 3×3×3 k-mesh, bands at 3 k-points): 40 s on 16 vCPUs (AMD EPYC 9R45).", "Our DFT code, r²SCAN single point (32 atoms, 32 k-points): 11 s on 4 vCPUs (AMD EPYC).", "Our DFT code, HSE06 single point with band energies (32 atoms, 3×3×3 k-mesh, bands at 3 k-points): 59 s on 16 vCPUs (AMD EPYC).", "Our DFT code, r²SCAN single point with band energies (32 atoms, 4×4×4 k-mesh, bands at 4 k-points): 7 s on 4 vCPUs (AMD EPYC).", "Our DFT code, r²SCAN DFPT Γ-point phonons, permittivity and Born charges with their ground state (32 atoms, 32 k-points, further k-points of its own for the field's response): 29 s on 16 vCPUs (AMD EPYC).", "pydefect, finite-size charge corrections, 18 runs: 2 to 4 s each on 4 vCPUs (AMD EPYC), summing to 43 s.", "Its runs, timed or not, include those on the perfect crystal, and the semilocal search for the defect's structures."]}}